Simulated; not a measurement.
{"formula": "Ca3CoIrO6", "space_group": "C2/c", "property": "orbital make-up of the electronic states", "method": {"name": "r²SCAN+U (U = 2.3 eV on Co), with Löwdin's projections of the states", "program": "our DFT code", "known_error": "In our tests on eleven compounds of Cr to Ni, VASP's U, which acts on other orbitals than our DFT code's, gave the d states 1 to 9 points more of the valence edge, in one made the lowest empty state another band's, and moved the d states' centre up by up to 0.4 eV and the anion's p down by up to 0.6 in the five where those were compared, while another choice of orbitals often changes a share by 10 to 60% of itself."}, "notes": ["Our DFT code projects the states on free atoms' orbitals, made orthogonal by Löwdin's method, and our own script averages over energy, so counts and shares are approximate.", "A shell's centre is the mean energy of the middle 80% of its filled states, over all its element's atoms, and its marks are the means around their 10% and 90% points. Its count includes its share of the bonds, so a formally empty shell has one too.", "What a shell has below the lowest energy that is counted, as in the 2s bands of N, O and F, is left out, so its count can be short.", "Energies are from the valence-band top, and states are counted down to −12 eV. A shell may have gaps between its marks, so its centre is a mean and needn't be a level. Weight in a distant band can pull a mark far out, and the centre too.", "The U lowers the filled states of the shell that it acts on and raises the empty ones, so these figures depend on its size.", "The shares of the highest filled and the lowest empty state are means over any states that are degenerate with them. Those within 0.3 eV can differ, since a flatter band nearby can outweigh that state.", "The rest of the states lies in shells that aren't named, such as most elements' outer s, or in no orbital, as between the atoms. Most metals' empty p shells aren't projected on, so their neighbours' counts and shares take in part of that weight.", "The empty d shell of Ca is projected on for the shares, and not for the counts.", "The d shell of Ca is wide enough to take in part of the neighbours' states, so its weight in the filled states can be too high.", "These states are calculated without spin–orbit coupling, which would split Ir 5d.", "The remaining notes are on the crystal's structure and ground state.", "With spin–orbit coupling a gap in r²SCAN+U is usually too narrow, so it needn't be nearer the real one than the gap without.", "The magnetic orders were compared without spin–orbit coupling, which is strong on Ir, and can change which is lowest.", "r²SCAN+U can choose the wrong magnetic order, or give one to a crystal that really has none.", "With a U, an order of the d orbitals can distort a crystal far more than it really does."], "caution": "The crystal's structure or ground state is in some doubt; see the notes after the results.", "structure": {"cell": {"a": 9.066, "b": 9.193, "c": 6.356, "beta": 91.8}, "sites": [["Ca", "4e", 0, 0.1115, 0.25], ["Ca", "8f", 0.1822, 0.4302, 0.3834], ["Co", "4e", 0, 0.7429, 0.25], ["Ir", "4c", 0.25, 0.25, 0], ["O", "8f", 0.0539, 0.3524, 0.0366], ["O", "8f", 0.1231, 0.0822, 0.91], ["O", "8f", 0.2331, 0.3208, 0.7044]], "relaxed_in": "r²SCAN+U (U = 2.3 eV on Co)", "starting_structure": "a calculated one from the Materials Cloud three-dimensional crystals database, as copied in the data set Massive Atomic Diversity"}, "values": {"filled_shells": {"Co 3d": {"electrons_per_atom": 7.2, "centre_eV": -3.9, "lower_mark_eV": -6.2, "upper_mark_eV": -1.5}, "Ir 5d": {"electrons_per_atom": 6.7, "centre_eV": -3.68, "lower_mark_eV": -6.6, "upper_mark_eV": -0.2}, "O 2p": {"electrons_per_atom": 5.2, "centre_eV": -3.74, "lower_mark_eV": -6.2, "upper_mark_eV": -1.5}}, "shares_within_0.3_eV_of_the_valence_band_top_percent": {"Ir 5d": 51, "O 2p": 39, "Co 3d": 4, "Ca 3d": 3, "the rest": 3}, "shares_within_0.3_eV_of_the_conduction_band_bottom_percent": {"Ir 5d": 57, "O 2p": 30, "Co 3d": 8, "Ca 3d": 3, "the rest": 2}, "shares_of_the_highest_filled_state_percent": {"Ir 5d": 47, "O 2p": 44, "Co 3d": 5, "Ca 3d": 2, "the rest": 2}, "shares_of_the_lowest_empty_state_percent": {"Ir 5d": 58, "O 2p": 35, "Ca 3d": 3, "Co 3d": 2, "the rest": 3}}, "ground_state": {"method": "r²SCAN+U", "program": "our DFT code", "energy_above_hull_meV_per_atom": 28, "magnetic_order": "antiferromagnetic", "kind_of_order_is_decided_in_this_method": false}, "notes_on_the_results": {"notes": ["The remaining notes are on the crystal's structure and ground state.", "The crystal's relaxation began in space group R-3c with 22 atoms in the primitive cell, and didn't keep that symmetry.", "The magnetic order is undecided, since the lowest states are too close to rank with confidence.", "The gap depends on the order: in r²SCAN+U and on the same k-points, another state, with a net moment of 4.0 μB per formula unit, has a gap that is 0.07 eV narrower.", "The electrons with a U may settle in several states, and this is the lowest that a search found in this cell.", "The ground state's band edges weren't searched for again with spin–orbit coupling, so its gap with that may be too wide.", "The crystal has moments on Ir, which has no U, and in our tests on such compounds the gap in r²SCAN+U was typically a third of HSE06's."]}, "run_times": {"this_property": ["Our DFT code, r²SCAN+U single point with density of states, 2 runs (44 atoms, 80 k-points, 378-point k-mesh for the density of states, spin-polarised): 4.8 to 5.5 min each on 16 vCPUs (AMD EPYC).", "Of these, the runs added for the analysis of the shells (methods run: r²SCAN+U) used 77 vCPU-minutes.", "Of these, the runs added for the analysis of the band edges (methods run: r²SCAN+U) used 88 vCPU-minutes.", "A calculation may also rest on runs that weren't added for it."]}}